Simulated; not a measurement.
{"formula": "C6H8O2", "space_group": "C2/m", "property": "electric field gradients and quadrupole couplings", "method": {"name": "r²SCAN+rVV10", "program": "dft", "known_error": "In our tests on 74 crystals, 83 quadrupole couplings of various elements lay typically 10% from the measured ones, and within 25% four times in five, though small ones can be far off."}, "notes": ["The gradients are for atoms at rest. Vzz is the tensor's principal value of largest size. A coupling is the size of eQVzz/h, for the isotope's tabulated quadrupole moment Q (Stone, IAEA, INDC(NDS)-0833, 2021). A site's number counts its element's sites in the structure's order.", "Our tests had no ²H. Where water or a CH₃, NH₃ or NH₄ group turns, a measured coupling is an average, and can be far smaller.", "The remaining notes are on the crystal's structure and ground state.", "In a crystal of molecules, the gap in r²SCAN+rVV10 was typically 35 to 45% narrower than by G₀W₀ in our tests."], "structure": {"cell": {"a": 9.436, "b": 6.466, "c": 8.2, "beta": 99.52}, "sites": [["C", "4i", 0.1788, 0, 0.4186], ["C", "4i", 0.2757, 0, 0.1988], ["C", "8j", 0.0865, 0.1586, 0.3047], ["C", "8j", 0.1803, 0.1937, 0.1719], ["H", "4i", 0.1791, 0, 0.5509], ["H", "4i", 0.3713, 0, 0.1403], ["H", "8j", 0.04, 0.2941, 0.3546], ["H", "8j", 0.1165, 0.2018, 0.0485], ["H", "8j", 0.2469, 0.3318, 0.1963], ["O", "4i", 0.0209, 0, 0.7511], ["O", "4i", 0.3182, 0, 0.3767]], "relaxed_in": "r²SCAN+rVV10", "starting_structure": "a measured one from the Crystallography Open Database"}, "values": {"sites": {"C1": {"Vzz_1e21_V_per_m2": 3.32, "asymmetry": 0.4}, "C2": {"Vzz_1e21_V_per_m2": 3.75, "asymmetry": 0.08}, "C3": {"Vzz_1e21_V_per_m2": 3.84, "asymmetry": 0.26}, "C4": {"Vzz_1e21_V_per_m2": -0.68, "asymmetry": 0.59}, "H1": {"Vzz_1e21_V_per_m2": 2.78, "asymmetry": 0.06, "isotope": "2H", "quadrupole_coupling_size_MHz": 0.192, "highest_NQR_line_MHz": 0.147}, "H2": {"Vzz_1e21_V_per_m2": 2.77, "asymmetry": 0.05, "isotope": "2H", "quadrupole_coupling_size_MHz": 0.192, "highest_NQR_line_MHz": 0.146}, "H3": {"Vzz_1e21_V_per_m2": 2.69, "asymmetry": 0.06, "isotope": "2H", "quadrupole_coupling_size_MHz": 0.186, "highest_NQR_line_MHz": 0.142}, "H4": {"Vzz_1e21_V_per_m2": 2.8, "asymmetry": 0.0, "isotope": "2H", "quadrupole_coupling_size_MHz": 0.193, "highest_NQR_line_MHz": 0.145}, "H5": {"Vzz_1e21_V_per_m2": 2.73, "asymmetry": 0.01, "isotope": "2H", "quadrupole_coupling_size_MHz": 0.188, "highest_NQR_line_MHz": 0.142}, "O1": {"Vzz_1e21_V_per_m2": -19.2, "asymmetry": 0.56, "Vzz_axis": "at 88° to its shortest bond (to C)", "isotope": "17O", "quadrupole_coupling_size_MHz": 11.9, "highest_NQR_line_MHz": 3.37}, "O2": {"Vzz_1e21_V_per_m2": -18.2, "asymmetry": 0.78, "Vzz_axis": "along b", "isotope": "17O", "quadrupole_coupling_size_MHz": 11.2, "highest_NQR_line_MHz": 3.09}}}, "ground_state": {"method": "r²SCAN+rVV10", "program": "dft", "energy_above_hull_meV_per_atom": 266, "magnetic_order": "none"}, "notes_on_the_results": {"notes": ["By Löwdin's projections, O1's p orbital along the axis of Vzz holds 1.89 electrons, and the two across it 1.42 each on average; O2's p orbital along the axis of Vzz holds 1.87 electrons, and the two across it 1.42 each on average. These counts move charge from anions to cations, so they compare only between sites with like neighbours, and to about 0.03 electron. In our tests such counts followed large changes of a gradient, but not always those of about 10%.", "The remaining notes are on the crystal's structure and ground state.", "Its volume ends 7% smaller than in the measured structure from which it began. The calculation leaves out thermal and zero-point expansion.", "Another structure of this formula, a measured one (COD 2022053) in space group C2/m too, made of separate C₆H₈O₂ molecules whose atoms are bonded differently, lies 133 meV per atom below the crystal."]}, "run_times": {"this_property": ["r²SCAN+rVV10 single point with electric field gradients (32 atoms, 180 k-points): 6 s on 16 vCPUs (AMD EPYC).", "r²SCAN+rVV10 single point (32 atoms, 180 k-points): 9 s on 16 vCPUs (AMD EPYC).", "Together these used 4.0 vCPU-minutes."]}}